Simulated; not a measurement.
{"formula": "Y3AgO6", "space_group": "P-1", "property": "lattice thermal conductivity", "of": {"temperature_K": 600}, "method": {"name": "the phonons' Boltzmann equation with three-phonon, four-phonon and isotope scattering, and wave-like tunnelling between branches, on forces from r²SCAN", "program": "The DFT code, phono3py 4.13 and FourPhonon 1.3, with our own scripts for the force constants", "known_error": "In our test of r²SCAN near 300 K on 7 crystals with such strongly damped phonons, it was typically a factor of 1.4 from the measured value, and mostly too low."}, "notes": ["The crystal is taken as perfectly ordered, and any mixing of its elements on one kind of site, as in a solid solution, would usually lower the conductivity, and greatly if their masses differ widely.", "The conductivity is a mean over directions, for the perfect lattice as it is at 0 K, whether or not that survives to this temperature.", "The force constants were fitted to the forces in 142 randomly displaced supercells, with Born charges found by perturbation theory with r²SCAN.", "The strongest bonds set the cubic forces' share, which says little of a loosely held atom.", "The carriers' medians are weighted by the heat that each mode carries, and that of the free path needn't be the product of the other two. These medians follow whichever modes still carry the heat, so more scattering can raise them.", "Branches are counted from the lowest at each wavevector.", "The phonons' mesh has 945 wavevectors, and a listed mode's share of the heat is that of all its equivalent wavevectors together. The modes nearest Γ also stand for the longer waves that the mesh misses, so their shares, and those of the lowest frequencies, depend on the mesh.", "Tunnelling between branches is in the conductivity, and is left out of the shares of the heat and of the medians.", "An element's sites are numbered in the order in which the structure lists them.", "Wavevectors q are in the reciprocal axes of the conventional cell.", "The remaining notes are on the crystal's structure and ground state.", "In our tests on oxides and fluorides of Cu or Ag that is beyond divalent, the gap in r²SCAN was typically 45 to 65% narrower than HSE06's, which may itself be too wide."], "caution": "Some of these results are doubtful; see the notes after them.", "values": {"conductivity_W_per_m_K": 4.8, "conductivity_by_axis_W_per_m_K": {"a": 4.7, "b": 5.6, "c": 4.2}, "principal_conductivities_W_per_m_K": [3.9, 4.8, 5.7], "isotopically_pure_conductivity_W_per_m_K": 4.8, "conductivity_in_100_nm_grains_W_per_m_K": 3.3, "conductivity_by_axis_within_one_100_nm_grain_W_per_m_K": {"a": 3.3, "b": 3.7, "c": 3.0}, "frequency_below_which_heat_is_carried_in_100_nm_grains_cm-1": {"50%": 86, "90%": 288}, "percent_of_heat_by_the_lowest_three_branches_in_100_nm_grains": 64, "lattice_thermal_diffusivity_mm2_per_s": 1.7, "isochoric_heat_capacity_MJ_per_m3_K": 2.89, "heat_carriers": {"median_free_path_nm": 36, "median_speed_km_per_s": 3.4, "median_lifetime_ps": 9.0, "percent_of_heat_capacity_that_carries_half_the_heat": 0.43}, "frequency_below_which_heat_is_carried_cm-1": {"50%": 60, "90%": 200}, "percent_of_heat_by_frequency_cm-1": {"0 to 50": 36, "50 to 100": 36, "100 to 150": 12, "150 to 200": 7, "200 to 250": 3, "250 to 300": 1, "300 to 350": 1, "over 350": 5}, "percent_of_heat_by_branch": {"1": 19, "2": 30, "3": 26, "4": 4, "5": 2, "6": 2, "7 to 30": 16}, "modes_that_carry_the_most_heat": [{"branch": 3, "at": "q = (0, 1/9, 0)", "equivalent_wavevectors": 2, "frequency_cm-1": 50, "speed_km_per_s": 7.4, "lifetime_ps": 32, "percent_of_heat": 5.0}, {"branch": 3, "at": "q = (1/15, 0, 0)", "equivalent_wavevectors": 2, "frequency_cm-1": 40, "speed_km_per_s": 6.1, "lifetime_ps": 36, "percent_of_heat": 3.5}, {"branch": 2, "at": "q = (1/15, 0, 0)", "equivalent_wavevectors": 2, "frequency_cm-1": 22, "speed_km_per_s": 3.9, "lifetime_ps": 58, "percent_of_heat": 2.2}, {"branch": 3, "at": "q = (1/15, 0, −1/7)", "equivalent_wavevectors": 2, "frequency_cm-1": 59, "speed_km_per_s": 6.8, "lifetime_ps": 18, "percent_of_heat": 2.2}, {"branch": 1, "at": "q = (0, 1/9, 0)", "equivalent_wavevectors": 2, "frequency_cm-1": 20, "speed_km_per_s": 3.1, "lifetime_ps": 77, "percent_of_heat": 2.1}, {"branch": 2, "at": "q = (1/15, −1/9, 0)", "equivalent_wavevectors": 2, "frequency_cm-1": 36, "speed_km_per_s": 3.9, "lifetime_ps": 56, "percent_of_heat": 2.0}, {"branch": 2, "at": "q = (1/15, 1/9, 0)", "equivalent_wavevectors": 2, "frequency_cm-1": 35, "speed_km_per_s": 3.8, "lifetime_ps": 51, "percent_of_heat": 1.8}, {"branch": 3, "at": "q = (0, 0, 1/7)", "equivalent_wavevectors": 2, "frequency_cm-1": 43, "speed_km_per_s": 6.3, "lifetime_ps": 15, "percent_of_heat": 1.7}], "heat_capacity_weighted_anharmonic_linewidth_percent_of_frequency": 4.7, "cubic_forces_at_classical_thermal_displacements_percent_of_harmonic": 21, "four_phonon_percent_of_heat_carrying_phonons_scattering": 8, "tunnelling_percent_of_conductivity": 11}, "structure": {"cell": {"a": 3.565, "b": 5.534, "c": 7.016, "alpha": 90.11, "beta": 102.85, "gamma": 91.29}, "sites": [["Ag", "1a", 0, 0, 0], ["Y", "1b", 0, 0, 0.5], ["Y", "2i", 0.3862, 0.4685, 0.2351], ["O", "2i", 0.1296, 0.8002, 0.7879], ["O", "2i", 0.1662, 0.3134, 0.8935], ["O", "2i", 0.4773, 0.7436, 0.4714]], "relaxed_in": "r²SCAN", "starting_structure": "a guess, made by putting other elements into another crystal's structure, and relaxing or resizing it with learned potentials"}, "ground_state": {"method": "r²SCAN", "program": "dft", "energy_above_hull_meV_per_atom": 0, "magnetic_order": "none"}, "notes_on_the_results": {"notes": ["The direction of the lowest principal value lies 19° from the normal to a and b.", "The conductivity would be 8% higher without four-phonon scattering, and unchanged in the relaxation-time approximation.", "Our own correction for the longest sound waves, which phono3py's mesh samples poorly, gives 15% of the conductivity.", "The grains' walls are taken to scatter every phonon. The conductivity in grains includes 0.53 W/(m K) of tunnelling, which was calculated again with the walls' scattering added to the modes' widths. The values by axis within one grain include tunnelling.", "Tunnelling isn't calculated again for the mean values without four-phonon scattering and with one isotope of each element, but is held at 0.53 W/(m K).", "By the fitted force constants, the lowest optical mode at Γ is 105 cm⁻¹, with 63% of its kinetic energy on Y (57% on Y1), 23% on O (15% on O2) and 14% on Ag; and the lowest mode of the waves that double the cell, at q = (1/2, 0, 1/2), is 60 cm⁻¹, with 84% of its kinetic energy on Y (81% on Y1) and 16% on O. A mode can be low because its atoms are heavy, so these shares needn't show which atom is held most loosely.", "At 600 K its phonons are strongly damped. Heat then also shifts their frequencies, which is left out, and can change the value by a third or more.", "A separate calculation of its harmonic spectrum, by frozen waves, found no imaginary mode at its own wavevectors."]}, "run_times": {"this_property": ["Drawing of randomly displaced supercells: 2 s on 4 vCPUs (Intel Xeon).", "r²SCAN single point, 94 runs: from 14 s (30 atoms, 12 k-points) to 28 s (40 atoms, 12 k-points) on 4 vCPUs (AMD EPYC), summing to 33 min.", "r²SCAN single point, 52 runs: from 6 s (50 atoms, 10 k-points) to 18 s (30 atoms, 36 k-points) on 16 vCPUs (AMD EPYC), summing to 9.5 min.", "r²SCAN DFPT permittivity and Born charges with their ground state (10 atoms, 108 k-points, further k-points of its own for the field's response): 26 s on 16 vCPUs (Intel Xeon).", "phono3py and FourPhonon, phonon Boltzmann transport with three-phonon scattering and randomly sampled four-phonon processes, after a fit of force constants to given forces (10 atoms, 945 three-phonon q-points): 8.0 min on 16 vCPUs (AMD EPYC).", "Together these used 7.0 vCPU-hours."]}}